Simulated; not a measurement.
{"formula": "CsBi2Br7", "space_group": "P-1", "property": "Bader charges", "method": {"name": "r²SCAN+rVV10, with Bader's analysis of the density", "program": "our DFT code", "known_error": "In our tests on over 100 crystals, our DFT code's and VASP's mean charges of an element differed by 0.01 e in the median, and by about 0.3 e at most, in perchlorates, where our DFT code's match a calculation with all the electrons."}, "notes": ["Sites are numbered by element in the order of the structure's list, and are given only where an element's atoms differ by 0.05 e or more.", "A Bader charge is not an oxidation state: in a salt it's usually smaller, and in an alloy it also counts how the atoms share the space.", "Our own script averages the atoms' charges, and gives any maximum of the density on a bond between two like atoms of a non-metal or metalloid to those atoms.", "The values leave out spin–orbit coupling.", "The remaining notes are on the crystal's structure and ground state.", "Without spin–orbit coupling, the gap in r²SCAN+rVV10 of a compound of Pb, Bi or Po can be far wider than the real one, as it is in PbTe and Bi₂Te₃.", "With spin–orbit coupling a gap in r²SCAN+rVV10 is usually too narrow, so it needn't be nearer the real one than the gap without."], "values": {"mean_charges_e": {"Cs": 0.87, "Bi": 1.5, "Br": -0.55}, "charges_of_unlike_sites_e": {"Br1": -0.58, "Br2": -0.55, "Br3": -0.53, "Br4": -0.57, "Br5": -0.54, "Br6": -0.56, "Br7": -0.55}, "mean_basin_volumes_Å3": {"Cs": 39.7, "Bi": 22.5, "Br": 38.9}}, "structure": {"cell": {"a": 7.518, "b": 9.559, "c": 10.575, "alpha": 76.04, "beta": 83.9, "gamma": 76.41}, "sites": [["Cs", "2i", 0.1105, 0.1377, 0.1863], ["Bi", "2i", 0.1928, 0.2946, 0.5593], ["Bi", "2i", 0.3723, 0.6404, 0.1254], ["Br", "2i", -0.0054, 0.7655, 0.1735], ["Br", "2i", 0.1309, 0.6245, 0.5717], ["Br", "2i", 0.2299, 0.0118, 0.5526], ["Br", "2i", 0.2514, 0.4861, 0.9504], ["Br", "2i", 0.3666, 0.8794, 0.9295], ["Br", "2i", 0.3981, 0.3423, 0.3247], ["Br", "2i", 0.461, 0.7919, 0.2992]], "relaxed_in": "r²SCAN+rVV10", "starting_structure": "a calculated one from the Materials Project"}, "ground_state": {"method": "r²SCAN+rVV10", "program": "our DFT code", "energy_above_hull_meV_per_atom": 0, "magnetic_order": "none"}, "run_times": {"this_property": ["Our DFT code, r²SCAN+rVV10 single point with Bader charges (20 atoms, 60 k-points): 24 s on 16 vCPUs (AMD EPYC)."]}}